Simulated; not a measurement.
{"material": "amorphous SiO₂/largely crystalline HfO₂ with an oxide layer of 75% Y and 25% Rb", "family": "dipole layers between amorphous silica and largely crystalline hafnia", "design": {"dopant": "Y", "codopant": "Rb", "share": 25}, "added_cations_1e14_per_cm2": {"Rb": 1.81, "Y": 5.44}, "method": "Learned potentials made this structure. NEP89 quenched the two films, and PET-MAD relaxed them, and then, with every mass set to 25 u, melted the middle of the stack at 5000 K, held it at 3200 K for 4.5 ps, cooled it to 1400 K in 9 ps and then to 100 K, and relaxed it. r²SCAN at 500 eV (PAW, Γ point, dipole correction) then relaxed it for up to 12 steps, towards 0.12 eV/Å. Atoms tagged 0 stayed where the potentials put them, and those tagged 2 moved as one body. The undoped stacks' and crystalline oxides' values were calculated beforehand in the DFT code, with the same PAW files. A threshold shift is the vacuum step of a blank, which is the same stack with a layer of HfO₂, less this stack's.", "check_against_measurements": "This method missed its check: for six elements, differences between mean shifts were 0.32 V off, where 0.25 was allowed and predicting no change gives 0.44. That supports a large change's direction, and not its size. The other quantities are unchecked. No measured shift was compared for Rb. Measured with Y alone, in other stacks: −0.14 V for 0.1 nm of its oxide, and −0.22 V for 0.7 nm (Zheng et al., IEEE Transactions on Electron Devices, 2022).", "limits": "There is no silicon channel, gate metal or fixed charge, and the layer was put at the interface by hand. The potentials have no explicit long-range electrostatics. PET-MAD's energies favour large dipoles more than r²SCAN's do, so it probably exaggerates differences between layers. The slab's free faces can set its gap. The melt's height is fixed by an assumed volume for each oxide, which the added thickness mostly repeats.", "note": "This is one small glass. Its step scatters from glass to glass by 0.6 to 1.2 V, depending on the layer, so only the mean of many is a prediction. A state's shares are as the DFT code divides it among the atoms, and another division would give other shares.", "zero_of_the_shifts": "The blank only adds HfO₂ to HfO₂, which should shift nothing, yet its vacuum step lies 0.26 ± 0.05 V from that of the stack with no layer, for an unknown cause. So the zero of these shifts is unsure by about that much, and those from the blank were mostly more negative than the measured ones.", "threshold_shift_of_all_cells_V": {"mean": -1.014, "standard_error": 0.09, "cells": 125, "mean_from_the_stack_with_no_layer": -0.749}, "r2SCAN": {"vacuum_step_hafnia_less_silica_eV": 1.757, "slab_gap_eV": 2.489, "highest_filled_state_shares": {"O": 0.94, "Si": 0.0, "Hf": 0.06, "Y": 0.0, "Rb": 0.0}, "lowest_empty_state_shares": {"O": 0.66, "Si": 0.31, "Hf": 0.0, "Y": 0.01, "Rb": 0.01}, "threshold_shift_V": -2.211, "largest_force_left_eV_per_angstrom": 0.072, "dopants": {"Rb": {"effective_coordination_number": 7.03, "oxygen_bond_angstrom": 2.995, "share_of_its_oxygens_on_Si": 0.94, "share_of_its_oxygens_on_Hf": 0.12}, "Y": {"effective_coordination_number": 4.82, "oxygen_bond_angstrom": 2.223, "share_of_its_oxygens_on_Si": 0.5, "share_of_its_oxygens_on_Hf": 0.65}}, "Si_O_Si_bridges": 40, "oxygens_on_one_Si": 16, "O_O_bonds": 0}, "structure_from_the_learned_potentials": {"cell_angstrom": [10.5, 10.5, 30.0], "elements": "O O Si Si Si O O O Si O O Si O O Si O Si O Si Si O O O O O Si O Si O O O O Si O Si Si O O Si O O O O Si O O O O O O Si O O Si O O O O O O Si O Si O Si Si O O O Si Si O O O O O O O Hf O O Hf O Hf O Hf Hf O Hf O Hf Hf O O Hf O O O Hf O O O O O O Hf O O Hf O O Hf O O Hf O Hf O Hf O Hf Hf Hf O Hf O Hf O O O Hf O O O O O O O O O Hf O O Hf O Y Y Y O O O O O Y O O Rb Y O Y O Rb", "tags": "111000111001100110111010000111100000001000100111101011110011111010111000221111211121221112211211222122211221112111112111122122111212121122111112111111111111111111", "positions_angstrom": [[5.332, 7.704, 12.069], [0.065, 0.759, 10.174], [1.387, 7.005, 11.34], [5.177, 0.056, 7.169], [10.236, 8.836, 7.554], [8.065, 0.122, 8.868], [7.172, 2.37, 16.103], [5.564, 0.26, 11.22], [0.729, 5.163, 13.788], [1.141, 4.42, 7.948], [4.697, 5.555, 5.988], [5.813, 3.983, 12.591], [9.535, 2.016, 12.434], [2.021, 5.082, 5.583], [1.091, 3.98, 6.382], [2.74, 7.873, 11.494], [6.467, 8.046, 15.776], [6.965, 6.523, 7.131], [9.292, 10.276, 9.897], [4.764, 4.003, 9.638], [1.318, 6.321, 9.862], [5.476, 10.496, 8.732], [8.284, 7.033, 9.509], [4.266, 1.364, 6.769], [8.49, 2.088, 7.139], [3.159, 6.142, 6.114], [2.283, 10.496, 5.798], [4.718, 0.821, 10.032], [4.707, 4.499, 13.609], [1.271, 2.703, 10.77], [5.479, 4.442, 11.022], [9.384, 10.019, 6.758], [2.674, 8.983, 6.312], [4.204, 9.258, 6.889], [2.622, 1.268, 6.782], [8.585, 3.684, 6.795], [8.774, 4.814, 7.975], [2.877, 6.382, 7.701], [1.634, 1.301, 9.928], [6.706, 0.15, 6.562], [2.934, 7.616, 5.43], [1.292, 8.655, 7.143], [3.991, 9.5, 13.307], [8.154, 0.487, 7.29], [1.854, 2.555, 6.203], [8.506, 9.329, 11.036], [3.252, 4.606, 9.531], [0.932, 3.642, 13.215], [7.364, 4.537, 12.977], [9.471, 7.399, 7.362], [6.266, 2.95, 17.386], [7.084, 4.106, 6.204], [8.246, 6.776, 11.978], [0.069, 3.108, 11.905], [3.066, 0.706, 10.525], [7.361, 8.144, 14.403], [10.009, 3.853, 5.949], [5.543, 4.683, 8.352], [5.407, 9.348, 15.865], [10.485, 7.803, 11.321], [8.932, 7.714, 10.87], [3.512, 7.203, 14.089], [3.893, 7.95, 12.7], [2.164, 1.002, 8.341], [8.69, 5.316, 12.511], [2.068, 5.464, 8.764], [6.113, 2.428, 12.804], [4.792, 2.39, 9.554], [9.638, 4.449, 11.468], [8.352, 6.4, 7.994], [6.032, 5.204, 6.878], [10.206, 9.215, 9.135], [9.449, 3.252, 22.926], [1.943, 10.112, 22.307], [9.659, 1.455, 20.915], [5.515, 1.49, 17.73], [5.237, 4.123, 17.056], [7.061, 0.356, 14.401], [3.385, 8.513, 22.755], [2.558, 2.96, 18.374], [7.025, 1.832, 21.702], [1.299, 6.999, 16.88], [10.027, 8.596, 24.57], [5.938, 3.638, 21.53], [1.973, 1.518, 24.232], [3.154, 1.476, 22.569], [8.811, 8.802, 18.873], [5.201, 5.647, 21.595], [6.995, 0.282, 16.455], [4.202, 3.294, 22.721], [8.76, 1.333, 22.721], [0.674, 0.054, 20.659], [7.697, 9.063, 20.739], [6.884, 4.669, 23.466], [5.98, 10.34, 21.608], [0.577, 2.545, 16.136], [9.84, 6.946, 22.684], [7.286, 7.659, 24.497], [6.011, 6.533, 23.545], [10.354, 5.606, 17.686], [9.954, 10.088, 22.43], [1.578, 3.468, 22.432], [2.054, 8.564, 24.385], [5.322, 9.242, 19.895], [9.203, 0.173, 15.883], [0.7, 6.839, 24.145], [1.797, 6.728, 22.447], [4.66, 1.186, 20.926], [6.268, 7.423, 20.468], [1.93, 7.212, 18.8], [1.966, 4.943, 24.455], [1.054, 3.891, 17.394], [10.075, 3.338, 18.754], [7.574, 8.655, 16.872], [8.898, 1.799, 19.133], [1.164, 8.497, 15.332], [8.793, 5.156, 22.686], [3.232, 7.928, 16.885], [3.752, 1.574, 19.177], [7.776, 4.414, 20.857], [1.126, 6.787, 20.565], [3.097, 5.089, 22.746], [0.585, 3.301, 24.126], [7.928, 6.938, 19.144], [8.456, 8.456, 23.092], [9.969, 1.336, 24.414], [3.625, 8.493, 18.918], [2.542, 5.297, 20.67], [7.89, 0.198, 18.383], [7.453, 10.249, 23.09], [3.251, 9.098, 15.249], [9.99, 5.127, 24.466], [10.475, 8.641, 20.132], [5.47, 8.304, 22.308], [7.514, 6.82, 22.09], [2.887, 8.29, 20.818], [4.015, 6.679, 23.807], [4.381, 10.437, 22.993], [2.19, 1.412, 20.656], [10.07, 5.504, 20.628], [8.853, 5.042, 19.172], [2.639, 0.375, 15.541], [5.006, 3.373, 19.801], [0.761, 10.186, 24.02], [5.841, 6.64, 16.026], [6.279, 9.568, 12.83], [3.866, 4.977, 18.968], [0.832, 0.509, 16.678], [7.505, 3.308, 18.447], [1.294, 5.49, 15.229], [1.389, 6.028, 12.589], [9.611, 5.512, 13.844], [4.945, 6.879, 19.038], [7.937, 2.228, 13.955], [2.616, 5.287, 17.168], [10.452, 0.492, 18.741], [3.276, 1.86, 13.36], [9.365, 8.646, 15.357], [10.156, 8.269, 17.397], [4.189, 5.484, 15.468], [2.936, 10.353, 18.484], [5.125, 7.64, 9.427]]}, "structure_after_r2SCAN": {"cell_angstrom": [10.5, 10.5, 30.0], "elements": "O O Si Si Si O O O Si O O Si O O Si O Si O Si Si O O O O O Si O Si O O O O Si O Si Si O O Si O O O O Si O O O O O O Si O O Si O O O O O O Si O Si O Si Si O O O Si Si O O O O O O O Hf O O Hf O Hf O Hf Hf O Hf O Hf Hf O O Hf O O O Hf O O O O O O Hf O O Hf O O Hf O O Hf O Hf O Hf O Hf Hf Hf O Hf O Hf O O O Hf O O O O O O O O O Hf O O Hf O Y Y Y O O O O O Y O O Rb Y O Y O Rb", "tags": "111000111001100110111010000111100000001000100111101011110011111010111000221111211121221112211211222122211221112111112111122122111212121122111112111111111111111111", "positions_angstrom": [[5.296, 7.668, 11.991], [0.088, 0.742, 10.159], [1.376, 7.0, 11.276], [5.177, 0.056, 7.169], [10.236, 8.836, 7.554], [8.065, 0.122, 8.868], [7.444, 2.185, 16.015], [5.582, 0.199, 11.217], [0.781, 5.157, 13.675], [1.141, 4.42, 7.948], [4.697, 5.555, 5.988], [5.817, 3.987, 12.561], [9.503, 1.963, 12.298], [2.021, 5.082, 5.583], [1.091, 3.98, 6.382], [2.69, 7.909, 11.46], [6.655, 7.837, 15.628], [6.965, 6.523, 7.131], [9.298, 10.279, 9.906], [4.769, 4.009, 9.649], [1.28, 6.388, 9.768], [5.476, 10.496, 8.732], [8.263, 7.06, 9.481], [4.266, 1.364, 6.769], [8.49, 2.088, 7.139], [3.159, 6.142, 6.114], [2.283, 10.496, 5.798], [4.734, 0.822, 10.067], [4.671, 4.454, 13.544], [1.24, 2.729, 10.722], [5.518, 4.483, 10.992], [9.384, 10.019, 6.758], [2.674, 8.983, 6.312], [4.204, 9.258, 6.889], [2.622, 1.268, 6.782], [8.585, 3.684, 6.795], [8.774, 4.814, 7.975], [2.877, 6.382, 7.701], [1.643, 1.312, 9.933], [6.706, 0.15, 6.562], [2.934, 7.616, 5.43], [1.292, 8.655, 7.143], [3.977, 9.437, 13.308], [8.154, 0.487, 7.29], [1.854, 2.555, 6.203], [8.514, 9.325, 11.025], [3.249, 4.616, 9.538], [0.835, 3.592, 13.203], [7.368, 4.54, 12.999], [9.471, 7.399, 7.362], [6.49, 2.712, 17.278], [7.084, 4.106, 6.204], [8.175, 6.745, 11.906], [0.023, 3.096, 11.851], [3.074, 0.737, 10.534], [7.544, 8.043, 14.259], [10.009, 3.853, 5.949], [5.543, 4.683, 8.352], [5.58, 9.113, 15.689], [10.453, 7.761, 11.343], [8.906, 7.708, 10.862], [3.53, 7.104, 13.998], [3.871, 7.915, 12.653], [2.164, 1.002, 8.341], [8.674, 5.331, 12.495], [2.068, 5.464, 8.764], [6.111, 2.425, 12.7], [4.807, 2.395, 9.57], [9.592, 4.444, 11.438], [8.352, 6.4, 7.994], [6.032, 5.204, 6.878], [10.206, 9.215, 9.135], [9.783, 2.823, 22.82], [2.278, 9.684, 22.202], [10.153, 1.088, 20.907], [5.781, 1.218, 17.574], [5.432, 3.857, 16.914], [7.184, 0.278, 14.303], [3.72, 8.084, 22.65], [2.837, 2.51, 18.344], [7.585, 1.335, 21.161], [1.449, 6.64, 16.862], [10.362, 8.168, 24.465], [6.207, 3.181, 21.35], [2.308, 1.089, 24.126], [3.489, 1.047, 22.464], [9.112, 8.524, 18.839], [5.523, 5.182, 21.468], [7.27, 0.051, 16.384], [4.537, 2.866, 22.616], [9.095, 0.905, 22.616], [0.988, -0.386, 20.569], [7.998, 8.674, 20.645], [7.219, 4.24, 23.361], [6.315, 9.881, 21.482], [0.785, 2.226, 16.121], [10.174, 6.518, 22.579], [7.621, 7.23, 24.392], [6.345, 6.104, 23.44], [10.591, 5.169, 17.674], [10.288, 9.659, 22.325], [1.913, 3.04, 22.327], [2.389, 8.135, 24.28], [5.618, 8.814, 19.804], [9.348, -0.184, 15.822], [1.034, 6.41, 24.04], [2.132, 6.299, 22.342], [5.111, 0.897, 20.878], [6.573, 6.971, 20.349], [2.193, 6.817, 18.72], [2.301, 4.515, 24.35], [1.24, 3.409, 17.518], [10.206, 2.849, 18.778], [7.724, 8.398, 16.764], [8.904, 1.45, 19.365], [1.328, 8.428, 15.472], [9.128, 4.727, 22.581], [3.482, 7.449, 16.736], [4.082, 1.159, 19.099], [8.069, 3.95, 20.773], [1.384, 6.35, 20.502], [3.432, 4.66, 22.641], [0.92, 2.872, 24.021], [8.195, 6.56, 19.07], [8.791, 8.027, 22.986], [10.304, 0.907, 24.308], [3.92, 8.047, 18.832], [2.816, 4.875, 20.542], [8.067, -0.077, 18.343], [7.788, 9.82, 22.984], [3.403, 8.906, 15.296], [10.324, 4.698, 24.361], [10.761, 8.185, 20.076], [5.805, 7.875, 22.203], [7.838, 6.401, 21.973], [3.206, 7.865, 20.716], [4.35, 6.251, 23.702], [4.716, 10.008, 22.888], [2.582, 0.919, 20.534], [10.33, 5.077, 20.551], [9.08, 4.665, 19.084], [2.831, 0.183, 15.643], [5.265, 3.009, 19.632], [1.096, 9.757, 23.914], [6.096, 6.391, 15.788], [6.256, 9.489, 12.881], [4.073, 4.578, 18.815], [0.937, 0.16, 16.654], [7.688, 3.04, 18.378], [1.42, 5.551, 15.045], [1.451, 5.879, 12.389], [9.683, 5.633, 13.75], [5.224, 6.446, 18.921], [7.919, 2.168, 13.853], [2.702, 4.832, 17.033], [10.52, -0.08, 18.736], [3.263, 1.837, 13.593], [9.548, 8.287, 15.298], [10.247, 7.766, 17.321], [4.28, 5.399, 15.458], [3.34, 9.916, 18.355], [5.14, 7.667, 9.416]]}, "run_times": ["melt and quench of 2 cells with the learned potential PET-MAD, 64 runs (162 atoms): 2,376 to 4,956 s each on 4 vCPUs (AMD EPYC, Intel Xeon).", "r²SCAN relaxation, 126 runs (162 atoms): 130 to 880 s each on 16 vCPUs (AMD EPYC, Intel Xeon).", "HSE06 single point, 4 runs (162 atoms): 788 to 1,684 s each on 16 vCPUs (Intel Xeon)."]}